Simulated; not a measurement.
{"material": "amorphous Si₀.₇Sn₀.₃O₂ on GaN", "family": "amorphous insulators on GaN and silicon carbide", "design": {"channel": "GaN", "host": "Si", "guest": "Sn", "share": 0.3, "nitrogen": 0}, "what": "one periodic stack of amorphous Si₀.₇Sn₀.₃O₂ and GaN(0001), with two interfaces", "formula": "Ga120Sn12H18N120O89Si28", "method": "Quenched from the melt with the learned potential PET-MAD, and partly relaxed in r²SCAN with the channel's inner planes held. The barriers use this stack's line-up, HSE06 edges for the channel, and dielectric-dependent PBE0 edges for the vibrating glass. The channel is two mirrored halves, whose backs are capped with hydrogen and face each other across a gap.", "check_against_measurements": {"summary": "Barriers for holes were compared with 18 photoemission values from three groups, mostly of simple oxides on GaN. A change of insulator within one group's values was 0.63 eV off, against 1.03 eV for predicting no change, but among the metal oxides alone it was hardly better than predicting no change. Barriers for electrons failed the same check (1.6 eV off, no better than no change), and oxynitrides, the interface's own dipole and the other properties are unchecked.", "properties": {"barrier for holes": {"bar": "missed, with an error in a change of 0.63 eV, where 0.5 was allowed and predicting no change gives 1.03", "least_change_taken_as_resolved": "0.65 eV"}}, "failed": {"barrier for electrons": "an error in a change of 1.63 eV, against a bar of 0.50 and 1.60 for predicting no change"}}, "known_limit": "Against 12 measured cases on GaN and SiC, ten of this method's conduction edges were within about 0.8 eV, as often high as low. MgO's was about 3 eV too low, and that of an oxide of Al and Ti 1.5 eV too high. So a change in the barrier for electrons between insulators was no better than predicting none.", "caveats": ["By our own rule, a cell is partly crystallised if its cations' strongest Bragg peak is over half a perfect crystal's. Glassy ones have 0.15 to 0.4 of it, and some lie between.", "The hybrid's gaps of these glasses can miss those of real films by about 2 eV either way. Silica's is 9.9 eV against a measured 8.9 (Afanas'ev and Stesmans, 2000), and MgO's barriers on GaN are 2.3 eV for holes and 0.1 for electrons, against a measured 1.2 and 2.8 (Supardan and colleagues, 2019)."], "against_photoemission": "This very pair wasn't compared. In the check's SiO₂ on GaN, the barrier for holes is within 0.1 eV of the median of 2 series of measurements (whose values span 1.2 eV). This design may miss by another amount.", "quench_ps": 13.8, "partly_crystallised": false, "strongest_bragg_peak_of_the_cations": 0.242, "barriers_ev": {"electrons": 1.219, "holes": 2.474}, "r2scan_gap_at_one_k_point_ev": 0.016, "largest_force_left_ev_angstrom": 0.65, "structure_from_learned_potential": {"lattice_angstrom": [[9.567, 5.524, 0.0], [-9.567, 5.524, 0.0], [0.0, 0.0, 49.439]], "sites_fractional": [["Ga", 0.001, 0.5034, 0.5663], ["Ga", 0.1747, 0.8455, 0.569], ["Ga", 0.9969, 0.9975, 0.5687], ["Ga", 0.1682, 0.3355, 0.5623], ["Ga", 0.3301, 0.6693, 0.5688], ["Ga", 0.3365, 0.1699, 0.5663], ["Ga", 0.4971, 0.5026, 0.5683], ["Ga", 0.6595, 0.8487, 0.5681], ["Ga", 0.5167, 0.0129, 0.5698], ["Ga", 0.6592, 0.3209, 0.5666], ["Ga", 0.8308, 0.6661, 0.5696], ["Ga", 0.8425, 0.1726, 0.5671], ["N", 0.1668, 0.6748, 0.5552], ["N", 0.3441, 0.008, 0.5544], ["N", 0.1653, 0.1639, 0.5537], ["N", 0.3347, 0.5057, 0.5536], ["N", 0.4906, 0.8336, 0.5535], ["N", 0.5015, 0.3384, 0.5541], ["N", 0.6641, 0.6753, 0.5573], ["N", 0.8345, 0.0018, 0.5546], ["N", 0.6786, 0.1684, 0.5525], ["N", 0.8276, 0.4955, 0.5554], ["N", 0.0003, 0.8313, 0.5555], ["N", 0.004, 0.3388, 0.552], ["Ga", 0.1678, 0.6687, 0.5157], ["Ga", 0.3355, 0.0006, 0.5155], ["Ga", 0.166, 0.1649, 0.5146], ["Ga", 0.3346, 0.5023, 0.5147], ["Ga", 0.4985, 0.8335, 0.5151], ["Ga", 0.5001, 0.334, 0.515], ["Ga", 0.6664, 0.6685, 0.5165], ["Ga", 0.8336, 0.0003, 0.5154], ["Ga", 0.6676, 0.1659, 0.5144], ["Ga", 0.8323, 0.4991, 0.5157], ["Ga", 0.0004, 0.8328, 0.516], ["Ga", 0.9992, 0.3335, 0.5139], ["N", 0.0, 0.5, 0.502], ["N", 0.1667, 0.8333, 0.502], ["N", 0.0, 0.0, 0.502], ["N", 0.1667, 0.3333, 0.502], ["N", 0.3333, 0.6667, 0.502], ["N", 0.3333, 0.1667, 0.502], ["N", 0.5, 0.5, 0.502], ["N", 0.6667, 0.8333, 0.502], ["N", 0.5, 0.0, 0.502], ["N", 0.6667, 0.3333, 0.502], ["N", 0.8333, 0.6667, 0.502], ["N", 0.8333, 0.1667, 0.502], ["Ga", 0.0, 0.5, 0.4625], ["Ga", 0.1667, 0.8333, 0.4625], ["Ga", 0.0, 0.0, 0.4625], ["Ga", 0.1667, 0.3333, 0.4625], ["Ga", 0.3333, 0.6667, 0.4625], ["Ga", 0.3333, 0.1667, 0.4625], ["Ga", 0.5, 0.5, 0.4625], ["Ga", 0.6667, 0.8333, 0.4625], ["Ga", 0.5, 0.0, 0.4625], ["Ga", 0.6667, 0.3333, 0.4625], ["Ga", 0.8333, 0.6667, 0.4625], ["Ga", 0.8333, 0.1667, 0.4625], ["N", 0.1667, 0.6667, 0.4495], ["N", 0.3333, 1.0, 0.4495], ["N", 0.1667, 0.1667, 0.4495], ["N", 0.3333, 0.5, 0.4495], ["N", 0.5, 0.8333, 0.4495], ["N", 0.5, 0.3333, 0.4495], ["N", 0.6667, 0.6667, 0.4495], ["N", 0.8333, 1.0, 0.4495], ["N", 0.6667, 0.1667, 0.4495], ["N", 0.8333, 0.5, 0.4495], ["N", 0.0, 0.8333, 0.4495], ["N", 1.0, 0.3333, 0.4495], ["Ga", 0.1667, 0.6667, 0.4099], ["Ga", 0.3333, 1.0, 0.4099], ["Ga", 0.1667, 0.1667, 0.4099], ["Ga", 0.3333, 0.5, 0.4099], ["Ga", 0.5, 0.8333, 0.4099], ["Ga", 0.5, 0.3333, 0.4099], ["Ga", 0.6667, 0.6667, 0.4099], ["Ga", 0.8333, 1.0, 0.4099], ["Ga", 0.6667, 0.1667, 0.4099], ["Ga", 0.8333, 0.5, 0.4099], ["Ga", 0.0, 0.8333, 0.4099], ["Ga", 1.0, 0.3333, 0.4099], ["N", 0.0, 0.5, 0.397], ["N", 0.1667, 0.8333, 0.397], ["N", 0.0, 0.0, 0.397], ["N", 0.1667, 0.3333, 0.397], ["N", 0.3333, 0.6667, 0.397], ["N", 0.3333, 0.1667, 0.397], ["N", 0.5, 0.5, 0.397], ["N", 0.6667, 0.8333, 0.397], ["N", 0.5, 0.0, 0.397], ["N", 0.6667, 0.3333, 0.397], ["N", 0.8333, 0.6667, 0.397], ["N", 0.8333, 0.1667, 0.397], ["Ga", 0.0, 0.5, 0.3574], ["Ga", 0.1667, 0.8333, 0.3574], ["Ga", 0.0, 0.0, 0.3574], ["Ga", 0.1667, 0.3333, 0.3574], ["Ga", 0.3333, 0.6667, 0.3574], ["Ga", 0.3333, 0.1667, 0.3574], ["Ga", 0.5, 0.5, 0.3574], ["Ga", 0.6667, 0.8333, 0.3574], ["Ga", 0.5, 0.0, 0.3574], ["Ga", 0.6667, 0.3333, 0.3574], ["Ga", 0.8333, 0.6667, 0.3574], ["Ga", 0.8333, 0.1667, 0.3574], ["N", 0.1667, 0.6667, 0.3444], ["N", 0.3333, 1.0, 0.3444], ["N", 0.1667, 0.1667, 0.3444], ["N", 0.3333, 0.5, 0.3444], ["N", 0.5, 0.8333, 0.3444], ["N", 0.5, 0.3333, 0.3444], ["N", 0.6667, 0.6667, 0.3444], ["N", 0.8333, 1.0, 0.3444], ["N", 0.6667, 0.1667, 0.3444], ["N", 0.8333, 0.5, 0.3444], ["N", 0.0, 0.8333, 0.3444], ["N", 1.0, 0.3333, 0.3444], ["H", 0.3333, 1.0, 0.3238], ["H", 0.1667, 0.1667, 0.3238], ["H", 0.3333, 0.5, 0.3238], ["H", 0.5, 0.8333, 0.3238], ["H", 0.6667, 0.6667, 0.3238], ["H", 0.6667, 0.1667, 0.3238], ["H", 0.8333, 0.5, 0.3238], ["H", 0.0, 0.8333, 0.3238], ["H", 1.0, 0.3333, 0.3238], ["Ga", 0.0072, 0.5119, 0.9973], ["Ga", 0.1702, 0.8362, 0.0017], ["Ga", 0.005, 0.0064, 0.9938], ["Ga", 0.1701, 0.3324, 0.9973], ["Ga", 0.3227, 0.6605, 0.0034], ["Ga", 0.3461, 0.1667, 0.9958], ["Ga", 0.5045, 0.5014, 0.0003], ["Ga", 0.669, 0.8318, 0.0007], ["Ga", 0.5037, 0.9963, 0.0007], ["Ga", 0.6769, 0.3318, 0.0005], ["Ga", 0.8335, 0.6703, 0.0007], ["Ga", 0.8479, 0.1649, 0.9997], ["N", 0.1626, 0.6701, 0.0155], ["N", 0.342, 0.0045, 0.0132], ["N", 0.1769, 0.1672, 0.0102], ["N", 0.3368, 0.4953, 0.0134], ["N", 0.4959, 0.8275, 0.0131], ["N", 0.507, 0.3347, 0.0116], ["N", 0.6636, 0.6656, 0.0146], ["N", 0.8372, 0.9943, 0.0134], ["N", 0.675, 0.1601, 0.0133], ["N", 0.8345, 0.5026, 0.0133], ["N", 0.0014, 0.8373, 0.0124], ["N", 0.0071, 0.343, 0.0116], ["Ga", 0.1647, 0.6665, 0.0534], ["Ga", 0.3346, 0.0015, 0.0522], ["Ga", 0.1678, 0.1657, 0.0502], ["Ga", 0.3335, 0.4978, 0.0524], ["Ga", 0.4998, 0.8329, 0.0525], ["Ga", 0.5002, 0.3329, 0.0515], ["Ga", 0.6661, 0.6663, 0.053], ["Ga", 0.8351, 0.9993, 0.052], ["Ga", 0.6684, 0.1655, 0.0523], ["Ga", 0.8341, 0.5008, 0.0521], ["Ga", 0.9998, 0.835, 0.0514], ["Ga", 0.0017, 0.3359, 0.0513], ["N", 0.0, 0.5, 0.0655], ["N", 0.1667, 0.8333, 0.0655], ["N", 0.0, 0.0, 0.0655], ["N", 0.1667, 0.3333, 0.0655], ["N", 0.3333, 0.6667, 0.0655], ["N", 0.3333, 0.1667, 0.0655], ["N", 0.5, 0.5, 0.0655], ["N", 0.6667, 0.8333, 0.0655], ["N", 0.5, 0.0, 0.0655], ["N", 0.6667, 0.3333, 0.0655], ["N", 0.8333, 0.6667, 0.0655], ["N", 0.8333, 0.1667, 0.0655], ["Ga", 0.0, 0.5, 0.1051], ["Ga", 0.1667, 0.8333, 0.1051], ["Ga", 0.0, 0.0, 0.1051], ["Ga", 0.1667, 0.3333, 0.1051], ["Ga", 0.3333, 0.6667, 0.1051], ["Ga", 0.3333, 0.1667, 0.1051], ["Ga", 0.5, 0.5, 0.1051], ["Ga", 0.6667, 0.8333, 0.1051], ["Ga", 0.5, 0.0, 0.1051], ["Ga", 0.6667, 0.3333, 0.1051], ["Ga", 0.8333, 0.6667, 0.1051], ["Ga", 0.8333, 0.1667, 0.1051], ["N", 0.1667, 0.6667, 0.118], ["N", 0.3333, 1.0, 0.118], ["N", 0.1667, 0.1667, 0.118], ["N", 0.3333, 0.5, 0.118], ["N", 0.5, 0.8333, 0.118], ["N", 0.5, 0.3333, 0.118], ["N", 0.6667, 0.6667, 0.118], ["N", 0.8333, 1.0, 0.118], ["N", 0.6667, 0.1667, 0.118], ["N", 0.8333, 0.5, 0.118], ["N", 0.0, 0.8333, 0.118], ["N", 1.0, 0.3333, 0.118], ["Ga", 0.1667, 0.6667, 0.1576], ["Ga", 0.3333, 1.0, 0.1576], ["Ga", 0.1667, 0.1667, 0.1576], ["Ga", 0.3333, 0.5, 0.1576], ["Ga", 0.5, 0.8333, 0.1576], ["Ga", 0.5, 0.3333, 0.1576], ["Ga", 0.6667, 0.6667, 0.1576], ["Ga", 0.8333, 1.0, 0.1576], ["Ga", 0.6667, 0.1667, 0.1576], ["Ga", 0.8333, 0.5, 0.1576], ["Ga", 0.0, 0.8333, 0.1576], ["Ga", 1.0, 0.3333, 0.1576], ["N", 0.0, 0.5, 0.1705], ["N", 0.1667, 0.8333, 0.1705], ["N", 0.0, 0.0, 0.1705], ["N", 0.1667, 0.3333, 0.1705], ["N", 0.3333, 0.6667, 0.1705], ["N", 0.3333, 0.1667, 0.1705], ["N", 0.5, 0.5, 0.1705], ["N", 0.6667, 0.8333, 0.1705], ["N", 0.5, 0.0, 0.1705], ["N", 0.6667, 0.3333, 0.1705], ["N", 0.8333, 0.6667, 0.1705], ["N", 0.8333, 0.1667, 0.1705], ["Ga", 0.0, 0.5, 0.2101], ["Ga", 0.1667, 0.8333, 0.2101], ["Ga", 0.0, 0.0, 0.2101], ["Ga", 0.1667, 0.3333, 0.2101], ["Ga", 0.3333, 0.6667, 0.2101], ["Ga", 0.3333, 0.1667, 0.2101], ["Ga", 0.5, 0.5, 0.2101], ["Ga", 0.6667, 0.8333, 0.2101], ["Ga", 0.5, 0.0, 0.2101], ["Ga", 0.6667, 0.3333, 0.2101], ["Ga", 0.8333, 0.6667, 0.2101], ["Ga", 0.8333, 0.1667, 0.2101], ["N", 0.1667, 0.6667, 0.2231], ["N", 0.3333, 1.0, 0.2231], ["N", 0.1667, 0.1667, 0.2231], ["N", 0.3333, 0.5, 0.2231], ["N", 0.5, 0.8333, 0.2231], ["N", 0.5, 0.3333, 0.2231], ["N", 0.6667, 0.6667, 0.2231], ["N", 0.8333, 1.0, 0.2231], ["N", 0.6667, 0.1667, 0.2231], ["N", 0.8333, 0.5, 0.2231], ["N", 0.0, 0.8333, 0.2231], ["N", 1.0, 0.3333, 0.2231], ["H", 0.3333, 1.0, 0.2437], ["H", 0.1667, 0.1667, 0.2437], ["H", 0.3333, 0.5, 0.2437], ["H", 0.5, 0.8333, 0.2437], ["H", 0.6667, 0.6667, 0.2437], ["H", 0.6667, 0.1667, 0.2437], ["H", 0.8333, 0.5, 0.2437], ["H", 0.0, 0.8333, 0.2437], ["H", 1.0, 0.3333, 0.2437], ["O", 0.559, 0.2078, 0.8538], ["O", 0.8032, 0.0342, 0.736], ["O", 0.3045, 0.1368, 0.8644], ["Sn", 0.4996, 0.6485, 0.7554], ["Sn", 0.0454, 0.2282, 0.9361], ["Si", 0.5659, 0.8892, 0.944], ["Si", 0.9598, 0.0946, 0.8155], ["O", 0.0615, 0.983, 0.9594], ["O", 0.3027, 0.5753, 0.7399], ["O", 0.9147, 0.5544, 0.6583], ["Sn", 0.5751, 0.6481, 0.6875], ["Si", 0.1176, 0.886, 0.9454], ["O", 0.7735, 0.7374, 0.7014], ["Si", 0.6685, 0.308, 0.8309], ["O", 0.6399, 0.3517, 0.637], ["O", 0.9851, 0.9747, 0.6043], ["O", 0.859, 0.0351, 0.7889], ["Si", 0.9602, 0.9783, 0.6369], ["Si", 0.6642, 0.5858, 0.8387], ["O", 0.1358, 0.3212, 0.6918], ["O", 0.7126, 0.7902, 0.7615], ["O", 0.7949, 0.8328, 0.8784], ["O", 0.3761, 0.6165, 0.673], ["O", 0.3594, 0.0295, 0.8218], ["O", 0.2238, 0.9772, 0.9209], ["Sn", 0.2381, 0.5153, 0.704], ["O", 0.5246, 0.0034, 0.9605], ["O", 0.4293, 0.7446, 0.9346], ["O", 0.788, 0.7087, 0.9672], ["O", 0.0701, 0.3787, 0.6448], ["O", 0.4123, 0.0893, 0.6388], ["O", 0.6407, 0.678, 0.9193], ["Si", 0.2589, 0.0292, 0.6247], ["O", 0.2712, 0.3183, 0.647], ["Si", 0.4685, 0.7038, 0.8179], ["Si", 0.1181, 0.278, 0.6609], ["O", 0.6057, 0.1773, 0.9189], ["O", 0.9933, 0.7448, 0.9309], ["O", 0.2025, 0.6545, 0.8883], ["O", 0.8949, 0.2162, 0.6025], ["O", 0.8243, 0.3646, 0.8424], ["O", 0.534, 0.8652, 0.6476], ["Si", 0.888, 0.2756, 0.8569], ["Si", 0.7296, 0.1419, 0.9097], ["O", 0.5369, 0.9111, 0.768], ["Si", 0.3041, 0.3268, 0.6155], ["O", 0.9588, 0.5384, 0.9637], ["O", 0.4871, 0.0293, 0.7179], ["O", 0.0753, 0.1506, 0.9029], ["Si", 0.5528, 0.1681, 0.9502], ["Sn", 0.3329, 0.5438, 0.9455], ["Si", 0.6778, 0.6115, 0.9449], ["O", 0.9248, 0.9627, 0.8343], ["O", 0.1359, 0.0075, 0.6436], ["O", 0.8988, 0.8347, 0.6564], ["O", 0.1682, 0.3347, 0.601], ["O", 0.9603, 0.1505, 0.9721], ["O", 0.5131, 0.8714, 0.8228], ["O", 0.7896, 0.9504, 0.6328], ["O", 0.6082, 0.5883, 0.6529], ["Sn", 0.7588, 0.5574, 0.6408], ["Sn", 0.6037, 0.9566, 0.7312], ["O", 0.6558, 0.9765, 0.9179], ["O", 0.2284, 0.5788, 0.9724], ["Si", 0.9148, 0.5762, 0.9357], ["O", 0.2927, 0.1763, 0.6044], ["O", 0.8112, 0.6297, 0.6048], ["O", 0.9573, 0.5085, 0.9107], ["Sn", 0.5028, 0.0144, 0.797], ["O", 0.5429, 0.7621, 0.7173], ["Si", 0.4025, 0.0755, 0.8539], ["Sn", 0.3206, 0.2129, 0.8038], ["Sn", 0.3435, 0.7151, 0.6418], ["Si", 0.6642, 0.9786, 0.6292], ["O", 0.3509, 0.6599, 0.6051], ["O", 0.2332, 0.9062, 0.6037], ["O", 0.5148, 0.5317, 0.9601], ["O", 0.5291, 0.7551, 0.8817], ["O", 0.623, 0.9544, 0.5961], ["O", 0.6875, 0.2857, 0.9658], ["Si", 0.0286, 0.3548, 0.6134], ["Sn", 0.1566, 0.039, 0.8913], ["O", 0.3389, 0.628, 0.839], ["O", 0.769, 0.1638, 0.8777], ["O", 0.2244, 0.2275, 0.7327], ["O", 0.4109, 0.0776, 0.7685], ["O", 0.6442, 0.2132, 0.8041], ["O", 0.4299, 0.4599, 0.7051], ["Si", 0.9012, 0.8412, 0.8548], ["O", 0.0942, 0.564, 0.696], ["O", 0.1224, 0.1692, 0.8068], ["O", 0.0465, 0.8762, 0.8685], ["O", 0.4084, 0.6466, 0.7886], ["O", 0.6387, 0.4387, 0.8259], ["O", 0.4463, 0.4473, 0.6034], ["O", 0.2019, 0.8433, 0.9659], ["O", 0.6586, 0.8632, 0.965], ["Si", 0.0565, 0.6527, 0.6753], ["O", 0.4655, 0.2498, 0.7263], ["O", 0.001, 0.9871, 0.7529], ["O", 0.0275, 0.3866, 0.873], ["O", 0.2337, 0.0014, 0.7289], ["O", 0.0263, 0.7605, 0.6924], ["O", 0.5894, 0.6602, 0.8227], ["O", 0.6093, 0.5693, 0.8699], ["Si", 0.395, 0.3475, 0.7303], ["O", 0.0024, 0.1238, 0.6536], ["Sn", 0.3712, 0.7638, 0.8675], ["Si", 0.4004, 0.0864, 0.7358], ["Si", 0.8405, 0.9527, 0.7603], ["O", 0.8738, 0.2309, 0.926], ["O", 0.0233, 0.9898, 0.7018], ["Si", 0.0862, 0.5007, 0.8972], ["O", 0.4155, 0.1694, 0.9607], ["O", 0.67, 0.1258, 0.6369], ["O", 0.1662, 0.4437, 0.9186], ["O", 0.5584, 0.186, 0.5949], ["O", 0.4656, 0.4512, 0.7561], ["O", 0.0379, 0.4938, 0.6018], ["O", 0.7443, 0.5195, 0.9331], ["O", 0.9246, 0.1975, 0.8332], ["Si", 0.1192, 0.0543, 0.7289], ["Si", 0.9308, 0.8328, 0.6887], ["O", 0.8317, 0.6937, 0.8385], ["Si", 0.6417, 0.7091, 0.8874], ["Si", 0.5737, 0.1926, 0.6286], ["O", 0.1901, 0.7374, 0.6546], ["O", 0.3879, 0.9461, 0.8714], ["O", 0.2249, 0.3379, 0.9595]]}, "structure_after_r2scan": {"lattice_angstrom": [[9.567, 5.524, 0.0], [-9.567, 5.524, 0.0], [0.0, 0.0, 49.439]], "sites_fractional": [["Ga", 0.9999, 0.5025, 0.5662], ["Ga", 0.1719, 0.842, 0.5683], ["Ga", 0.9947, 0.996, 0.5684], ["Ga", 0.1666, 0.3343, 0.5625], ["Ga", 0.3286, 0.668, 0.5687], ["Ga", 0.3353, 0.1689, 0.5666], ["Ga", 0.4957, 0.5009, 0.569], ["Ga", 0.6572, 0.8467, 0.5677], ["Ga", 0.5142, 0.0108, 0.5693], ["Ga", 0.6582, 0.3217, 0.5673], ["Ga", 0.8255, 0.6615, 0.5697], ["Ga", 0.84, 0.172, 0.5672], ["N", 0.1654, 0.6729, 0.555], ["N", 0.3417, 0.0066, 0.5547], ["N", 0.1637, 0.1623, 0.554], ["N", 0.3334, 0.5043, 0.5539], ["N", 0.489, 0.8324, 0.5533], ["N", 0.4999, 0.3371, 0.5545], ["N", 0.6612, 0.6739, 0.5572], ["N", 0.8324, 0.0013, 0.5547], ["N", 0.6757, 0.1679, 0.5529], ["N", 0.8269, 0.4946, 0.5554], ["N", 0.9963, 0.8288, 0.556], ["N", 0.0024, 0.3372, 0.5523], ["Ga", 0.1675, 0.6682, 0.5155], ["Ga", 0.3353, 0.0006, 0.5154], ["Ga", 0.1659, 0.1649, 0.5147], ["Ga", 0.3347, 0.5022, 0.5148], ["Ga", 0.4981, 0.8332, 0.5149], ["Ga", 0.5002, 0.3341, 0.5151], ["Ga", 0.6657, 0.668, 0.5164], ["Ga", 0.8333, 0.0002, 0.5153], ["Ga", 0.6675, 0.1662, 0.5145], ["Ga", 0.8321, 0.4989, 0.5156], ["Ga", 0.9995, 0.8321, 0.516], ["Ga", 0.9992, 0.3335, 0.5139], ["N", 0.0, 0.5, 0.502], ["N", 0.1667, 0.8333, 0.502], ["N", 0.0, 0.0, 0.502], ["N", 0.1667, 0.3333, 0.502], ["N", 0.3333, 0.6667, 0.502], ["N", 0.3333, 0.1667, 0.502], ["N", 0.5, 0.5, 0.502], ["N", 0.6667, 0.8333, 0.502], ["N", 0.5, 0.0, 0.502], ["N", 0.6667, 0.3333, 0.502], ["N", 0.8333, 0.6667, 0.502], ["N", 0.8333, 0.1667, 0.502], ["Ga", 0.0, 0.5, 0.4625], ["Ga", 0.1667, 0.8333, 0.4625], ["Ga", 0.0, 0.0, 0.4625], ["Ga", 0.1667, 0.3333, 0.4625], ["Ga", 0.3333, 0.6667, 0.4625], ["Ga", 0.3333, 0.1667, 0.4625], ["Ga", 0.5, 0.5, 0.4625], ["Ga", 0.6667, 0.8333, 0.4625], ["Ga", 0.5, 0.0, 0.4625], ["Ga", 0.6667, 0.3333, 0.4625], ["Ga", 0.8333, 0.6667, 0.4625], ["Ga", 0.8333, 0.1667, 0.4625], ["N", 0.1667, 0.6667, 0.4495], ["N", 0.3333, 1.0, 0.4495], ["N", 0.1667, 0.1667, 0.4495], ["N", 0.3333, 0.5, 0.4495], ["N", 0.5, 0.8333, 0.4495], ["N", 0.5, 0.3333, 0.4495], ["N", 0.6667, 0.6667, 0.4495], ["N", 0.8333, 1.0, 0.4495], ["N", 0.6667, 0.1667, 0.4495], ["N", 0.8333, 0.5, 0.4495], ["N", 0.0, 0.8333, 0.4495], ["N", 1.0, 0.3333, 0.4495], ["Ga", 0.1667, 0.6667, 0.4099], ["Ga", 0.3333, 1.0, 0.4099], ["Ga", 0.1667, 0.1667, 0.4099], ["Ga", 0.3333, 0.5, 0.4099], ["Ga", 0.5, 0.8333, 0.4099], ["Ga", 0.5, 0.3333, 0.4099], ["Ga", 0.6667, 0.6667, 0.4099], ["Ga", 0.8333, 1.0, 0.4099], ["Ga", 0.6667, 0.1667, 0.4099], ["Ga", 0.8333, 0.5, 0.4099], ["Ga", 0.0, 0.8333, 0.4099], ["Ga", 1.0, 0.3333, 0.4099], ["N", 0.0, 0.5, 0.397], ["N", 0.1667, 0.8333, 0.397], ["N", 0.0, 0.0, 0.397], ["N", 0.1667, 0.3333, 0.397], ["N", 0.3333, 0.6667, 0.397], ["N", 0.3333, 0.1667, 0.397], ["N", 0.5, 0.5, 0.397], ["N", 0.6667, 0.8333, 0.397], ["N", 0.5, 0.0, 0.397], ["N", 0.6667, 0.3333, 0.397], ["N", 0.8333, 0.6667, 0.397], ["N", 0.8333, 0.1667, 0.397], ["Ga", 0.0, 0.5, 0.3574], ["Ga", 0.1667, 0.8333, 0.3574], ["Ga", 0.0, 0.0, 0.3574], ["Ga", 0.1667, 0.3333, 0.3574], ["Ga", 0.3333, 0.6667, 0.3574], ["Ga", 0.3333, 0.1667, 0.3574], ["Ga", 0.5, 0.5, 0.3574], ["Ga", 0.6667, 0.8333, 0.3574], ["Ga", 0.5, 0.0, 0.3574], ["Ga", 0.6667, 0.3333, 0.3574], ["Ga", 0.8333, 0.6667, 0.3574], ["Ga", 0.8333, 0.1667, 0.3574], ["N", 0.1667, 0.6667, 0.3444], ["N", 0.3333, 1.0, 0.3444], ["N", 0.1667, 0.1667, 0.3444], ["N", 0.3333, 0.5, 0.3444], ["N", 0.5, 0.8333, 0.3444], ["N", 0.5, 0.3333, 0.3444], ["N", 0.6667, 0.6667, 0.3444], ["N", 0.8333, 1.0, 0.3444], ["N", 0.6667, 0.1667, 0.3444], ["N", 0.8333, 0.5, 0.3444], ["N", 0.0, 0.8333, 0.3444], ["N", 1.0, 0.3333, 0.3444], ["H", 0.3333, 1.0, 0.3238], ["H", 0.1667, 0.1667, 0.3238], ["H", 0.3333, 0.5, 0.3238], ["H", 0.5, 0.8333, 0.3238], ["H", 0.6667, 0.6667, 0.3238], ["H", 0.6667, 0.1667, 0.3238], ["H", 0.8333, 0.5, 0.3238], ["H", 0.0, 0.8333, 0.3238], ["H", 1.0, 0.3333, 0.3238], ["Ga", 0.0059, 0.5086, 0.9975], ["Ga", 0.1701, 0.8377, 0.0017], ["Ga", 0.0055, 0.0076, 0.9942], ["Ga", 0.1664, 0.3371, 0.9944], ["Ga", 0.3204, 0.6545, 0.0023], ["Ga", 0.3444, 0.1679, 0.996], ["Ga", 0.5016, 0.5009, 0.0008], ["Ga", 0.6683, 0.8315, 0.9998], ["Ga", 0.5028, 0.9962, 0.0014], ["Ga", 0.6751, 0.3308, 0.0008], ["Ga", 0.8312, 0.6715, 0.0016], ["Ga", 0.8485, 0.1675, 0.0002], ["N", 0.1628, 0.6698, 0.0148], ["N", 0.3406, 0.0042, 0.0132], ["N", 0.1754, 0.1689, 0.0095], ["N", 0.3344, 0.4919, 0.0138], ["N", 0.4929, 0.8244, 0.0124], ["N", 0.506, 0.3342, 0.0119], ["N", 0.6609, 0.6661, 0.015], ["N", 0.8363, 0.9939, 0.013], ["N", 0.6744, 0.1586, 0.0137], ["N", 0.8326, 0.503, 0.0132], ["N", 0.0004, 0.8368, 0.0129], ["N", 0.0041, 0.3425, 0.0129], ["Ga", 0.1649, 0.6663, 0.0532], ["Ga", 0.3342, 0.0015, 0.0524], ["Ga", 0.168, 0.1672, 0.0499], ["Ga", 0.3326, 0.4974, 0.0525], ["Ga", 0.4991, 0.8318, 0.0523], ["Ga", 0.4998, 0.3329, 0.0517], ["Ga", 0.6655, 0.6664, 0.0534], ["Ga", 0.8346, 0.9991, 0.052], ["Ga", 0.6682, 0.1655, 0.0527], ["Ga", 0.8339, 0.5004, 0.0523], ["Ga", 0.9998, 0.8348, 0.052], ["Ga", 0.0016, 0.3355, 0.0518], ["N", 0.0, 0.5, 0.0655], ["N", 0.1667, 0.8333, 0.0655], ["N", 0.0, 0.0, 0.0655], ["N", 0.1667, 0.3333, 0.0655], ["N", 0.3333, 0.6667, 0.0655], ["N", 0.3333, 0.1667, 0.0655], ["N", 0.5, 0.5, 0.0655], ["N", 0.6667, 0.8333, 0.0655], ["N", 0.5, 0.0, 0.0655], ["N", 0.6667, 0.3333, 0.0655], ["N", 0.8333, 0.6667, 0.0655], ["N", 0.8333, 0.1667, 0.0655], ["Ga", 0.0, 0.5, 0.1051], ["Ga", 0.1667, 0.8333, 0.1051], ["Ga", 0.0, 0.0, 0.1051], ["Ga", 0.1667, 0.3333, 0.1051], ["Ga", 0.3333, 0.6667, 0.1051], ["Ga", 0.3333, 0.1667, 0.1051], ["Ga", 0.5, 0.5, 0.1051], ["Ga", 0.6667, 0.8333, 0.1051], ["Ga", 0.5, 0.0, 0.1051], ["Ga", 0.6667, 0.3333, 0.1051], ["Ga", 0.8333, 0.6667, 0.1051], ["Ga", 0.8333, 0.1667, 0.1051], ["N", 0.1667, 0.6667, 0.118], ["N", 0.3333, 1.0, 0.118], ["N", 0.1667, 0.1667, 0.118], ["N", 0.3333, 0.5, 0.118], ["N", 0.5, 0.8333, 0.118], ["N", 0.5, 0.3333, 0.118], ["N", 0.6667, 0.6667, 0.118], ["N", 0.8333, 1.0, 0.118], ["N", 0.6667, 0.1667, 0.118], ["N", 0.8333, 0.5, 0.118], ["N", 0.0, 0.8333, 0.118], ["N", 1.0, 0.3333, 0.118], ["Ga", 0.1667, 0.6667, 0.1576], ["Ga", 0.3333, 1.0, 0.1576], ["Ga", 0.1667, 0.1667, 0.1576], ["Ga", 0.3333, 0.5, 0.1576], ["Ga", 0.5, 0.8333, 0.1576], ["Ga", 0.5, 0.3333, 0.1576], ["Ga", 0.6667, 0.6667, 0.1576], ["Ga", 0.8333, 1.0, 0.1576], ["Ga", 0.6667, 0.1667, 0.1576], ["Ga", 0.8333, 0.5, 0.1576], ["Ga", 0.0, 0.8333, 0.1576], ["Ga", 1.0, 0.3333, 0.1576], ["N", 0.0, 0.5, 0.1705], ["N", 0.1667, 0.8333, 0.1705], ["N", 0.0, 0.0, 0.1705], ["N", 0.1667, 0.3333, 0.1705], ["N", 0.3333, 0.6667, 0.1705], ["N", 0.3333, 0.1667, 0.1705], ["N", 0.5, 0.5, 0.1705], ["N", 0.6667, 0.8333, 0.1705], ["N", 0.5, 0.0, 0.1705], ["N", 0.6667, 0.3333, 0.1705], ["N", 0.8333, 0.6667, 0.1705], ["N", 0.8333, 0.1667, 0.1705], ["Ga", 0.0, 0.5, 0.2101], ["Ga", 0.1667, 0.8333, 0.2101], ["Ga", 0.0, 0.0, 0.2101], ["Ga", 0.1667, 0.3333, 0.2101], ["Ga", 0.3333, 0.6667, 0.2101], ["Ga", 0.3333, 0.1667, 0.2101], ["Ga", 0.5, 0.5, 0.2101], ["Ga", 0.6667, 0.8333, 0.2101], ["Ga", 0.5, 0.0, 0.2101], ["Ga", 0.6667, 0.3333, 0.2101], ["Ga", 0.8333, 0.6667, 0.2101], ["Ga", 0.8333, 0.1667, 0.2101], ["N", 0.1667, 0.6667, 0.2231], ["N", 0.3333, 1.0, 0.2231], ["N", 0.1667, 0.1667, 0.2231], ["N", 0.3333, 0.5, 0.2231], ["N", 0.5, 0.8333, 0.2231], ["N", 0.5, 0.3333, 0.2231], ["N", 0.6667, 0.6667, 0.2231], ["N", 0.8333, 1.0, 0.2231], ["N", 0.6667, 0.1667, 0.2231], ["N", 0.8333, 0.5, 0.2231], ["N", 0.0, 0.8333, 0.2231], ["N", 1.0, 0.3333, 0.2231], ["H", 0.3333, 1.0, 0.2437], ["H", 0.1667, 0.1667, 0.2437], ["H", 0.3333, 0.5, 0.2437], ["H", 0.5, 0.8333, 0.2437], ["H", 0.6667, 0.6667, 0.2437], ["H", 0.6667, 0.1667, 0.2437], ["H", 0.8333, 0.5, 0.2437], ["H", 0.0, 0.8333, 0.2437], ["H", 1.0, 0.3333, 0.2437], ["O", 0.5036, 0.1702, 0.854], ["O", 0.7601, 0.0249, 0.7382], ["O", 0.2332, 0.0441, 0.8605], ["Sn", 0.4571, 0.6473, 0.7583], ["Sn", 0.0347, 0.2172, 0.9349], ["Si", 0.5481, 0.8821, 0.9457], ["Si", 0.9134, 0.0619, 0.8173], ["O", 0.0381, 0.9694, 0.959], ["O", 0.2696, 0.5772, 0.7402], ["O", 0.904, 0.5581, 0.6566], ["Sn", 0.553, 0.6337, 0.6891], ["Si", 0.0931, 0.8701, 0.9452], ["O", 0.7539, 0.732, 0.7021], ["Si", 0.6225, 0.2682, 0.8319], ["O", 0.6213, 0.3363, 0.6413], ["O", 0.9709, 0.9747, 0.6046], ["O", 0.8189, 0.0164, 0.7901], ["Si", 0.9516, 0.9762, 0.6376], ["Si", 0.614, 0.539, 0.8415], ["O", 0.1194, 0.3153, 0.6923], ["O", 0.6741, 0.7765, 0.7623], ["O", 0.6549, 0.7734, 0.8734], ["O", 0.3547, 0.6025, 0.6726], ["O", 0.3274, 0.9592, 0.823], ["O", 0.1891, 0.9549, 0.9192], ["Sn", 0.2169, 0.5107, 0.704], ["O", 0.515, 0.0, 0.9616], ["O", 0.3994, 0.739, 0.9429], ["O", 0.7814, 0.7079, 0.9684], ["O", 0.063, 0.3763, 0.6449], ["O", 0.3987, 0.0757, 0.6387], ["O", 0.642, 0.6653, 0.9199], ["Si", 0.2479, 0.0218, 0.6242], ["O", 0.2604, 0.3106, 0.6476], ["Si", 0.4457, 0.687, 0.8207], ["Si", 0.1086, 0.2753, 0.6612], ["O", 0.5922, 0.1664, 0.9193], ["O", 0.9713, 0.7209, 0.9329], ["O", 0.1499, 0.6361, 0.891], ["O", 0.8857, 0.2128, 0.6031], ["O", 0.7779, 0.3321, 0.8443], ["O", 0.5236, 0.8538, 0.648], ["Si", 0.8529, 0.2514, 0.857], ["Si", 0.7011, 0.1133, 0.9093], ["O", 0.4744, 0.8619, 0.7642], ["Si", 0.2949, 0.3213, 0.616], ["O", 0.9507, 0.5152, 0.9634], ["O", 0.4558, 0.0265, 0.719], ["O", 0.0838, 0.1619, 0.9011], ["Si", 0.5422, 0.1626, 0.9505], ["Sn", 0.3109, 0.5316, 0.9417], ["Si", 0.6655, 0.6034, 0.9476], ["O", 0.8557, 0.9303, 0.8377], ["O", 0.1219, 0.9987, 0.6429], ["O", 0.886, 0.8337, 0.6573], ["O", 0.1599, 0.3295, 0.6013], ["O", 0.9722, 0.1704, 0.973], ["O", 0.5296, 0.8585, 0.8201], ["O", 0.7789, 0.9438, 0.633], ["O", 0.5922, 0.5772, 0.6548], ["Sn", 0.7359, 0.5414, 0.6407], ["Sn", 0.5638, 0.9398, 0.7291], ["O", 0.6079, 0.9441, 0.916], ["O", 0.209, 0.537, 0.9743], ["Si", 0.8887, 0.5528, 0.9376], ["O", 0.2838, 0.1702, 0.605], ["O", 0.7673, 0.5948, 0.6033], ["O", 0.9051, 0.4736, 0.9112], ["Sn", 0.4759, 0.9735, 0.7968], ["O", 0.5141, 0.7514, 0.7156], ["Si", 0.3636, 0.018, 0.8542], ["Sn", 0.2674, 0.1438, 0.806], ["Sn", 0.3293, 0.7091, 0.6422], ["Si", 0.6504, 0.9698, 0.6293], ["O", 0.3384, 0.6583, 0.6054], ["O", 0.2171, 0.8969, 0.6037], ["O", 0.5073, 0.5338, 0.962], ["O", 0.4054, 0.6029, 0.8991], ["O", 0.6148, 0.9486, 0.5964], ["O", 0.6774, 0.2753, 0.9666], ["Si", 0.0214, 0.3516, 0.6134], ["Sn", 0.1042, 0.0044, 0.8908], ["O", 0.3309, 0.6372, 0.845], ["O", 0.7393, 0.1332, 0.8775], ["O", 0.1918, 0.2208, 0.7352], ["O", 0.3818, 0.0494, 0.771], ["O", 0.6071, 0.1731, 0.8059], ["O", 0.4053, 0.4507, 0.7074], ["Si", 0.806, 0.8081, 0.8592], ["O", 0.0714, 0.5559, 0.6955], ["O", 0.0759, 0.1115, 0.8107], ["O", 0.922, 0.8479, 0.8823], ["O", 0.3644, 0.6226, 0.7931], ["O", 0.5986, 0.4016, 0.8269], ["O", 0.4373, 0.4415, 0.604], ["O", 0.188, 0.8405, 0.9656], ["O", 0.659, 0.8697, 0.9641], ["Si", 0.0413, 0.6513, 0.6751], ["O", 0.4337, 0.2424, 0.7324], ["O", 0.9627, 0.9779, 0.7535], ["O", 0.9899, 0.3659, 0.8734], ["O", 0.2015, 0.995, 0.733], ["O", 0.0079, 0.7554, 0.6929], ["O", 0.5384, 0.6107, 0.8258], ["O", 0.5522, 0.5039, 0.8731], ["Si", 0.3636, 0.3419, 0.7337], ["O", 0.9921, 0.12, 0.6543], ["Sn", 0.3399, 0.7261, 0.8788], ["Si", 0.3692, 0.0764, 0.739], ["Si", 0.8007, 0.9389, 0.7608], ["O", 0.844, 0.1824, 0.9263], ["O", 0.0006, 0.984, 0.7028], ["Si", 0.0391, 0.4762, 0.898], ["O", 0.4053, 0.1653, 0.9607], ["O", 0.6564, 0.1151, 0.6381], ["O", 0.1218, 0.428, 0.9201], ["O", 0.5556, 0.1872, 0.596], ["O", 0.4259, 0.4499, 0.7588], ["O", 0.0298, 0.4904, 0.602], ["O", 0.7199, 0.4975, 0.9388], ["O", 0.8985, 0.1815, 0.8336], ["Si", 0.088, 0.0486, 0.7309], ["Si", 0.9111, 0.8268, 0.6898], ["O", 0.7769, 0.6626, 0.8447], ["Si", 0.5646, 0.6321, 0.8912], ["Si", 0.5613, 0.1832, 0.6295], ["O", 0.1821, 0.7404, 0.6561], ["O", 0.3829, 0.918, 0.8758], ["O", 0.2273, 0.3282, 0.9546]]}, "definitions": "The barrier for holes is the channel's valence edge less the insulator's, and that for electrons is the insulator's conduction edge less the channel's. By our own rule, the glass's valence edge passes over one filled level for every 20 anions, which in oxides usually puts it 0.2 to 0.7 eV under the highest, and with nitrogen can put it further. Its conduction edge passes over up to as many empty levels that are spread over fewer than ten atoms.", "run_times": ["r²SCAN and HSE06 on the channel's crystal (4 atoms): 11 s on 16 vCPUs (Intel Xeon).", "melt, quench and vibrations of the glass with PET-MAD, 6 runs (111 atoms): 986 to 2,793 s each on 4 vCPUs (AMD EPYC, Intel Xeon).", "r²SCAN relaxation of the glass in the DFT code, 6 runs (111 atoms): 178 to 680 s each on 16 vCPUs (AMD EPYC, Intel Xeon).", "levels of the glass in the DFT code, once with HSE06 and twice with dielectric-dependent PBE0, 6 runs (111 atoms): 250 to 629 s each on 16 vCPUs (AMD EPYC, Intel Xeon).", "melt and quench of the insulator on the channel with PET-MAD, 10 runs (297 atoms): 581 to 1,803 s each on 16 vCPUs (AMD EPYC, Intel Xeon).", "r²SCAN relaxation of the stack in the DFT code, 10 runs (387 atoms): 450 to 1,264 s each on 16 vCPUs (AMD EPYC, Intel Xeon)."]}